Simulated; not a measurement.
{"formula": "CeEr2YN4", "space_group": "P2/m", "property": "band gap", "method": {"name": "HSE06, without phonons or spin–orbit coupling", "program": "our DFT code", "known_error": "In our tests HSE06 left no gap in two magnets that are measured to have one of about 1 eV or more."}, "notes": ["The calculation keeps the crystal's symmetry, so it could miss a gap that needs orbitals or charges to order, or atoms to pair.", "The remaining notes are on the crystal's structure and ground state.", "Er is calculated as trivalent, with its 4f electrons held in the core, so their moment and levels are left out. Its PAW file is pslibrary's, regenerated with an added f projector that was set by agreement with VASP.", "r²SCAN leaves the 4f electron of trivalent Ce at the Fermi level, which can make an insulator a metal. A partly filled 4f shell has several states in r²SCAN, and a calculation can end in one that is up to 0.1 eV per atom above the lowest.", "r²SCAN can give a metal moments that are too large, or that the real one lacks, and can choose the wrong order."], "caution": "The crystal's structure or ground state is in some doubt; see the notes after the results.", "values": {"band_gap_eV": 0.0, "sizes_of_the_largest_moments_within_atomic_spheres_μB": {"Ce": 0.78}}, "structure": {"cell": {"a": 5.999, "b": 3.464, "c": 6.002, "beta": 109.32}, "sites": [["Ce", "1a", 0, 0, 0], ["Er", "1f", 0, 0.5, 0.5], ["Er", "1g", 0.5, 0, 0.5], ["Y", "1e", 0.5, 0.5, 0], ["N", "2m", 0.2488, 0, 0.7461], ["N", "2n", 0.2541, 0.5, 0.2568]], "relaxed_in": "r²SCAN", "starting_structure": "a calculated one from the Alexandria database"}, "ground_state": {"method": "r²SCAN", "program": "our DFT code", "energy_above_hull_meV_per_atom": 23, "band_gap_eV": 0.0, "magnetic_order_without_the_4f_moments_of_Er": "antiferromagnetic", "kind_of_order_is_decided_in_this_method": false}, "notes_on_the_results": {"notes": ["HSE06's result is from a start with a U on the d or f orbitals (but none in the result), which ends 28 meV per atom below the usual start, with no atom moved.", "The remaining notes are on the crystal's structure and ground state.", "The magnetic order is undecided, since the lowest states are too close to rank with confidence."]}, "run_times": {"this_property": ["Our DFT code, HSE06 single point with band energies, 2 runs (16 atoms, 72 k-points, bands at 8 k-points, spin-polarised): 17 to 23 min each on 16 vCPUs (Intel Xeon).", "Our DFT code, PBEsol+U single point (16 atoms, 18 k-points, spin-polarised): 25 s on 4 vCPUs (Intel Xeon).", "Our DFT code, HSE06 single point (16 atoms, 72 k-points, spin-polarised): 11 min on 16 vCPUs (Intel Xeon).", "Together these used 14 vCPU-hours."]}}